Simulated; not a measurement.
{"formula": "BaMoO4", "space_group": "I4_1/a", "property": "relaxed structure and ground state", "method": {"name": "LDA", "program": "dft", "in_general": "The crystal is relaxed with density functional theory in a plane-wave PAW code, using LDA, the local density approximation, with spin. DFT starts from a learned potential's guess (PET-MAD or PET-OMat) where that lies near the starting structure, and from the starting structure too where the guess goes far. A few collinear magnetic orders are tried wherever a moment survives, and the relaxation keeps the starting symmetry unless such an order lowers it. All this is at 0 K, for perfectly ordered crystals, without zero-point energy, spin–orbit coupling, a Hubbard U or long-range dispersion forces.", "caveats": ["Its PAW files were made for PBE, and in tests two programs' LDA formation energies typically differed by 0.01 eV per atom, and by 0.02 in oxides."]}, "values": {"volume_Å3_per_atom": 15.67, "density_g_per_cm3": 5.25, "formation_energy_eV_per_atom": -2.823, "band_gap_eV": 4.05, "least_direct_gap_eV": 4.05, "magnetic_order": "none"}, "structure": {"origin_choice": 2, "cell": {"a": 5.515, "c": 12.362}, "sites": [["Ba", "4a", 0, 0.25, 0.125], ["Mo", "4b", 0, 0.25, 0.625], ["O", "16f", 0.1303, 0.0187, 0.7048]], "relaxed_in": "LDA", "starting_structure": "a measured one from the Crystallography Open Database", "before_relaxation": {"space_group": "I4_1/a", "origin_choice": 2, "cell": {"a": 5.585, "c": 12.829}, "sites": [["Ba", "4a", 0, 0.25, 0.125], ["Mo", "4b", 0, 0.25, 0.625], ["O", "16f", 0.1146, 0.0217, 0.7]]}}, "measured": ["Measured at 298 K: a = 5.585 Å and c = 12.829 Å (Nogueira et al., Journal of Applied Crystallography, 2013; COD 2300459). The relaxed volume is 6.0% smaller. In the measured cell, the relaxed fractional coordinates put every atom within 0.11 Å of its measured place."], "notes_on_the_results": {"notes": ["Relaxed BaMoO₄: space group I4_1/a, 12 atoms in the primitive cell, 15.67 Å³ per atom, 5.25 g/cm³", "Neighbours: Ba has 8 O (4 at 2.67 and 4 at 2.71 Å) [BaO₈ triangular dodecahedron]. Mo has 4 O at 1.77 Å [MoO₄ tetrahedron]. O has 1 Mo at 1.77 Å and 2 Ba at 2.67 and 2.71 Å. The shortest Ba–Mo distance is 3.90 Å.", "Formation energy: −2.823 eV per atom, from bcc Ba (space group Im-3m), bcc Mo (space group Im-3m) and O₂ molecules.", "Magnetism: no moments survive from a start with parallel spins.", "Band gap (LDA): 4.05 eV, direct, at Γ. The conduction bands are as low at the zone-boundary point k = (0, 0, 1), to within 0.01 eV. Here k is in the reciprocal axes of the conventional cell."]}, "run_times": {"this_calculation": ["LDA single point, 2 runs (12 atoms): 4 s (200 k-points) and 21 s (4×4×4 k-mesh, spin-polarised) on 4 vCPUs (Intel Xeon).", "LDA relaxation (12 atoms, 4×4×4 k-mesh, 8 steps): 16 s on 4 vCPUs (Intel Xeon).", "LDA single point with band energies, 2 runs (12 atoms, 4×4×4 k-mesh): 3 s (bands at 6 k-points) and 5 s (bands at 49 k-points) on 4 vCPUs (Intel Xeon).", "Together these used 3.3 vCPU-minutes."]}}